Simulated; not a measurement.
{"formula": "Cu2GeS3", "space_group": "Cc", "property": "sound speeds, the Debye temperature, and rough estimates of the thermal conductivity", "method": {"name": "Christoffel's equation for sound, starting from the crystal as relaxed in rev-vdW-DF2", "program": "VASP 6.6.1", "run_in": "rev-vdW-DF2", "by_quantity": ["Debye temperature, longitudinal speed of sound, transverse speed of sound: rev-vdW-DF2, from the elastic constants"], "in_general": "The elastic constants, from strained cells in the ground state's own method, give the speeds and the Debye temperature. Cahill's model gives the conductivity of a glass, and Slack's formula a rough one for the crystal, with no scattering calculated and the anharmonicity guessed from Poisson's ratio. In our test on 51 measured crystals, with r²SCAN's elastic constants, Slack's was typically off by a factor of 2.6, either way. The ground state's own program gives the stresses. Our own scripts fit the elastic constants to them, and apply the published formulas."}, "values": {"longitudinal_sound_speed_of_a_polycrystal_in_km/s": 5.2, "shear_sound_speed_of_a_polycrystal_in_km/s": 2.72, "Debye_mean_of_the_sound_speeds_in_km/s": 3.01, "highest_sound_speed_in_any_direction_in_km/s": 5.63, "lowest_sound_speed_in_any_direction_in_km/s": 2.14, "acoustic_impedance_of_a_polycrystal_in_MRayl": 22.9, "Debye_temperature_from_the_elastic_constants_in_K": 338, "least_lattice_thermal_conductivity_at_300_K_by_Cahill's_model_in_W/(m_K)": 0.77, "lattice_thermal_conductivity_at_300_K_by_Slack's_formula_in_W/(m_K)": 2.9}, "structure": {"cell": {"a": 6.458, "b": 11.263, "c": 6.496, "beta": 109.12}, "sites": [["Cu", "4a", 0, 0.084, 0], ["Cu", "4a", 0.0075, 0.252, 0.4995], ["Ge", "4a", 0.0218, 0.4124, 0.0181], ["S", "4a", 0.3802, 0.0832, 0.1312], ["S", "4a", 0.3831, 0.2484, 0.6276], ["S", "4a", 0.3885, 0.415, 0.126]], "relaxed_in": "rev-vdW-DF2", "starting_structure": "a calculated one from the Materials Project"}, "notes_on_the_results": {"notes": ["Sound, from the elastic constants by VASP's rev-vdW-DF2: in a polycrystal 5.20 km/s lengthwise and 2.72 in shear, from a bulk modulus of 75.8 GPa, a shear modulus of 32.5 GPa and a density of 4.40 g/cm³. Its acoustic impedance is 22.9 MRayl.", "The three waves' speeds in km/s are 5.50, 2.92 and 2.44 along a; 5.48, 3.17 and 2.14 along b; 5.28, 2.80 and 2.46 along c. Over all directions they range from 2.14 to 5.63.", "Debye temperature: 338 K, from a mean speed of 3.01 km/s, which is over the single crystal's directions and weights the slowest waves most.", "Cahill's model gives 0.77 W/(m K) at 300 K for the conductivity that its lattice would have as a glass, which is roughly the least that it could have.", "Slack's formula gives 2.9 W/(m K) at 300 K, for 12 atoms in the primitive cell and a Grüneisen parameter of 1.85, which is only guessed from Poisson's ratio, 0.31. No scattering of phonons was calculated."]}, "run_times": {"this_calculation": ["The learned potential PET-OMat, finite-difference Hessian to precondition DFT's relaxation, 8 runs (12 atoms): 8 to 10 s each on 4 vCPUs (AMD EPYC), summing to 73 s.", "VASP, rev-vdW-DF2 relaxation in a fixed cell for the elastic constants, 8 runs (12 atoms, 9×9×9 k-mesh): from 13 min (2 steps) to 40 min (3 steps) on 16 vCPUs, summing to 3.3 h.", "Together these used 53 vCPU-hours."]}}